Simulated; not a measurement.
{"formula": "Ag(BF4)2", "space_group": "C2/m", "property": "Bader charges", "method": {"name": "r²SCAN+rVV10, with Bader's analysis of the density", "program": "our DFT code", "known_error": "In our tests on over 100 crystals, our DFT code's and VASP's mean charges of an element differed by 0.01 e in the median, and by about 0.3 e at most, in perchlorates, where our DFT code's match a calculation with all the electrons."}, "notes": ["Sites are numbered by element in the order of the structure's list, and are given only where an element's atoms differ by 0.05 e or more.", "A Bader charge is not an oxidation state: in a salt it's usually smaller, and in an alloy it also counts how the atoms share the space.", "Our own script averages the atoms' charges, and gives any maximum of the density on a bond between two like atoms of a non-metal or metalloid to those atoms.", "The remaining notes are on the crystal's structure and ground state.", "Without a U, the gap in r²SCAN+rVV10 of a compound with moments on an open d shell can be several times too narrow.", "r²SCAN+rVV10 can choose the wrong magnetic order, or give one to a crystal that really has none."], "structure": {"cell": {"a": 9.684, "b": 5.398, "c": 5.094, "beta": 109.8}, "sites": [["Ag", "2a", 0, 0, 0], ["B", "4i", 0.2007, 0, 0.6811], ["F", "4i", 0.1706, 0, 0.379], ["F", "4i", 0.3496, 0, 0.7976], ["F", "8j", 0.1333, 0.2069, 0.7497]], "relaxed_in": "r²SCAN+rVV10", "starting_structure": "a calculated one from the Alexandria database"}, "values": {"mean_charges_e": {"Ag": 1.38, "B": 2.52, "F": -0.8}, "charges_of_unlike_sites_e": {"F1": -0.75, "F2": -0.83, "F3": -0.81}, "mean_basin_volumes_Å3": {"Ag": 15.3, "B": 1.0, "F": 13.4}}, "ground_state": {"method": "r²SCAN+rVV10", "program": "our DFT code", "energy_above_hull_meV_per_atom": 27, "magnetic_order": "antiferromagnetic"}, "run_times": {"this_property": ["Our DFT code, r²SCAN+rVV10 single point with Bader charges (22 atoms, 162 k-points, spin-polarised): 57 s on 16 vCPUs (AMD EPYC)."]}}